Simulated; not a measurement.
{"formula": "TiCoGe2", "space_group": "Pbam", "property": "electric field gradients and quadrupole couplings", "method": {"name": "r²SCAN", "program": "dft", "known_error": "In our tests on 74 crystals, none a known magnet or with a U, 83 quadrupole couplings lay typically 10% from the measured ones, but small ones can be far off, and in four salts with nearly degenerate d orbitals Fe's Mössbauer splittings were mostly 1.6 to 3 times too large."}, "notes": ["The gradients are for atoms at rest. Vzz is the tensor's principal value of largest size. A coupling is the size of eQVzz/h, for the isotope's tabulated quadrupole moment Q (Stone, IAEA, INDC(NDS)-0833, 2021). A site's number counts its element's sites in the structure's order.", "The gradients are those of the magnetic state, whose order, uneven filling of the orbitals or slight distortion can give a site a gradient or an asymmetry that the structure's symmetry forbids. Where it makes a site's atoms differ, the largest is given. An NQR line leaves out the hyperfine field of that order, which would split it.", "The remaining notes are on the crystal's structure and ground state.", "r²SCAN puts the magnetic metals Cr, Fe and Co too low in energy beside many of their compounds, so one that has been made can seem unstable, most of all where that element is among its competing phases."], "caution": "Some of these results are doubtful; see the notes after them.", "values": {"sites": {"Ti1": {"Vzz_1e21_V_per_m2": 0.89, "asymmetry": 0.33, "isotope": "49Ti", "quadrupole_coupling_size_MHz": 5.3, "highest_NQR_line_MHz": 1.12}, "Ti2": {"Vzz_1e21_V_per_m2": -2.16, "asymmetry": 0.54, "isotope": "49Ti", "quadrupole_coupling_size_MHz": 12.9, "highest_NQR_line_MHz": 2.68}, "Co1": {"Vzz_1e21_V_per_m2": -2.56, "asymmetry": 0.87, "Vzz_axis": "along c", "isotope": "59Co", "quadrupole_coupling_size_MHz": 26.0, "highest_NQR_line_MHz": 5.12}, "Co2": {"Vzz_1e21_V_per_m2": -2.67, "asymmetry": 0.39, "Vzz_axis": "at 27° to its shortest bond (to Ge)", "isotope": "59Co", "quadrupole_coupling_size_MHz": 27.1, "highest_NQR_line_MHz": 5.71}, "Ge1": {"Vzz_1e21_V_per_m2": 9.51, "asymmetry": 0.27, "isotope": "73Ge", "quadrupole_coupling_size_MHz": 45.1, "highest_NQR_line_MHz": 7.47}, "Ge2": {"Vzz_1e21_V_per_m2": 6.58, "asymmetry": 0.95, "isotope": "73Ge", "quadrupole_coupling_size_MHz": 31.2, "highest_NQR_line_MHz": 4.8}, "Ge3": {"Vzz_1e21_V_per_m2": -13.3, "asymmetry": 0.64, "isotope": "73Ge", "quadrupole_coupling_size_MHz": 63.2, "highest_NQR_line_MHz": 10.2}, "Ge4": {"Vzz_1e21_V_per_m2": -13.1, "asymmetry": 0.54, "isotope": "73Ge", "quadrupole_coupling_size_MHz": 62.1, "highest_NQR_line_MHz": 10.1}, "Ge5": {"Vzz_1e21_V_per_m2": 6.36, "asymmetry": 0.53, "isotope": "73Ge", "quadrupole_coupling_size_MHz": 30.1, "highest_NQR_line_MHz": 4.91}}}, "structure": {"cell": {"a": 8.82, "b": 9.832, "c": 7.673}, "sites": [["Ti", "4g", 0.1667, 0.1823, 0], ["Ti", "8i", 0.1689, 0.4533, 0.2376], ["Co", "4e", 0, 0, 0.2468], ["Co", "8i", 0.0946, 0.7507, 0.2506], ["Ge", "4g", 0.041, 0.621, 0], ["Ge", "4g", 0.1291, 0.9008, 0], ["Ge", "4h", 0.0428, 0.62, 0.5], ["Ge", "4h", 0.1356, 0.9072, 0.5], ["Ge", "8i", 0.1594, 0.1828, 0.3392]], "relaxed_in": "r²SCAN", "starting_structure": "a calculated one from the Materials Project"}, "ground_state": {"method": "r²SCAN", "program": "dft", "energy_above_hull_meV_per_atom": 32, "magnetic_order": "antiferromagnetic", "kind_of_order_is_decided_in_this_method": false}, "notes_on_the_results": {"notes": ["By Löwdin's projections, Co1's d orbitals hold 8.01 electrons, and dxy + dx²−y² − (dxz + dyz)/2 − dz² is −0.14, with z along the axis of Vzz; Co2's d orbitals hold 8.02 electrons, and dxy + dx²−y² − (dxz + dyz)/2 − dz² is −0.11, with z along the axis of Vzz. These counts move charge from anions to cations, so they compare only between sites with like neighbours, and to about 0.03 electron. A positive imbalance makes Vzz more positive, but uneven p orbitals, which aren't counted, often outweigh it.", "At Ti1, Ti2, Ge1, Ge2, Ge3, Ge4 and Ge5, a coarser mesh of k-points may change the gradient by up to a quarter, or by 0.04 × 10²¹ V/m² where it is small.", "Where the asymmetry is near 1, Vzz's sign and axis say little.", "The remaining notes are on the crystal's structure and ground state.", "The magnetic order is undecided, since the lowest states are too close to rank with confidence. DFT often gives a metal weak moments that the real one lacks, so this one's may not be real."]}, "run_times": {"this_property": ["r²SCAN single point with electric field gradients, 2 runs (48 atoms, spin-polarised): 13 min (96 k-points) and 21 min (160 k-points) on 16 vCPUs (AMD EPYC).", "r²SCAN single point (48 atoms, 150 k-points, spin-polarised): 25 min on 16 vCPUs (AMD EPYC).", "Together these used 16 vCPU-hours."]}}